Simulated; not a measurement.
{"formula": "Mg4TeSe3", "space_group": "R3m", "property": "point defect", "of": {"defect": "N on Se's site", "site": ["Se", "3a", 0, 0, 0.0611]}, "method": {"name": "HSE06 supercell at one k-point, with the atoms held where r²SCAN+rVV10 left them after a search in PBEsol, and corrected for its size", "program": "VASP 6.6.1, with our DFT code for the band gap and the permittivities, and pydefect 0.10.1 for the correction", "known_error": "Only two deep acceptors' levels were checked, which were 0.06 and 0.13 eV deeper than measured."}, "notes": ["Only the nearest neighbours are listed, so longer bonds may be left out.", "The remaining notes are on the crystal's structure and ground state.", "The gap in r²SCAN+rVV10 is typically 20 to 30% too narrow, by our tests.", "With spin–orbit coupling a gap in r²SCAN+rVV10 is usually too narrow, so it needn't be nearer the real one than the gap without."], "caution": "Some of these results are doubtful; see the notes after them.", "structure": {"cell": {"a": 4.278, "c": 42.023}, "sites": [["Mg", "3a", 0, 0, 0], ["Mg", "3a", 0, 0, 0.2403], ["Mg", "3a", 0, 0, 0.4936], ["Mg", "3a", 0, 0, 0.7467], ["Te", "3a", 0, 0, 0.3065], ["Se", "3a", 0, 0, 0.0611], ["Se", "3a", 0, 0, 0.5547], ["Se", "3a", 0, 0, 0.8078]], "relaxed_in": "r²SCAN+rVV10", "starting_structure": "a calculated one, made by putting other elements into a structure from the Materials Project or the Crystallography Open Database and relaxing it with the learned potential PET-OMat"}, "values": {"host_band_gap_eV": 2.46, "stable_charges": [0, -1], "transition_levels": [{"charges": "0/-1", "above_valence_band_eV": null, "below_conduction_band_eV": null}]}, "ground_state": {"method": "r²SCAN+rVV10", "program": "our DFT code", "energy_above_hull_meV_per_atom": 37, "magnetic_order": "none"}, "notes_on_the_results": {"notes": ["Charges from +1 to −1 were calculated, in a supercell of 56 atoms whose images lie 11.3 Å apart. There, at one mean-value k-point, away from Γ, VASP relaxed twelve defect structures with PBEsol, and then, with r²SCAN+rVV10, the best at each charge that the defect held. A relaxation stops, often at its first step in the second functional, once it is predicted to gain under 4 meV more in the first or 8 meV in the second, and that gain is counted. One that runs out of steps may have up to 50 meV left. The size correction (after Kumagai and Oba) uses a static permittivity of 6.9. Of three sites it is on the one that is lowest at a charge of −1, by 0.03 and 0.06 eV in PBEsol. Its other charges were started only there, and on another site its levels may differ.", "VASP then ran HSE06 on two of the defect's structures and on the perfect cell, with the atoms held. Those are the states that were stable in r²SCAN or might become so, and the hybrid hasn't tested any other charge. The valence-band top is the perfect cell's highest level, moved by r²SCAN's step from its k-point to the true top, and the gap of 2.5 eV is HSE06's by our DFT code. These values leave out spin–orbit coupling, which narrows the ground state's gap by 0.27 eV.", "A carrier is widely spread in the hybrid. In so small a cell its exchange with itself and the size correction then make its level too deep, so that isn't settled. In our tests such acceptors came out 0.15 to 0.35 eV deeper than measured.", "As the Fermi level rises through the gap, the defect's charge goes from 0 to −1. (0/−1) isn't settled, and came out 0.33 eV above the valence-band top and 2.13 eV below the conduction-band bottom. No positive state was found to be stable in the gap.", "Counting from the valence-band top, the study from r²SCAN+rVV10's energies, in the same gap, has (0/−1) at 0.14 eV.", "At a charge of −1, it has 4 Mg at 2.03 to 2.06 Å, where Se had 4 Mg at 2.57 to 2.60 Å. At a charge of 0, with one unpaired electron and 81% of the atoms' spin on five Te, it has 4 Mg at 1.99 to 2.05 Å, where Se had 4 Mg at 2.57 to 2.60 Å.", "At a charge of 0 a carrier has a wide orbital, which in so small a cell gains up to 0.08 eV too much by exchange with itself, so it may be bound that much less.", "HSE06 often makes so wide a gap too narrow, by a few tenths of an eV or, in the widest, by over 2 eV, so levels may lie further from one edge or both than is given, and one just inside the true gap may be missed."]}, "run_times": {"this_property": ["Our DFT code, r²SCAN single point, 2 runs (8 atoms): 5 s (49 k-points) and 6 s (196 k-points) on 4 vCPUs (AMD EPYC 9R45).", "Our DFT code, r²SCAN single point with band energies, 3 runs (8 atoms): from 6 s (49 k-points, bands at 8 k-points) to 15 s (49 k-points, bands at 41 k-points) on 4 vCPUs, summing to 30 s.", "Our DFT code, HSE06 single point with band energies (8 atoms, 49 k-points, bands at 1 k-point): 48 s on 16 vCPUs (Intel Xeon).", "Our DFT code, r²SCAN DFPT Γ-point phonons, permittivity and Born charges with their ground state (8 atoms, 100 k-points, further k-points of its own for the field's response): 5 s on one H100 GPU.", "pydefect, finite-size charge corrections, 12 runs: 2 to 3 s each on 4 vCPUs, summing to 28 s.", "Its runs, timed or not, include those on the perfect crystal, and the semilocal search for the defect's structures."]}}